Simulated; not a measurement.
{"formula": "Ge2Sb2Te5", "space_group": "P-3m1", "property": "plasma frequency and Fermi velocity", "method": {"name": "r²SCAN+rVV10", "program": "The DFT code and BoltzTraP2 26.3.1", "known_error": "In our tests on 28 metals, its plasma frequencies missed the measured ones by 13% in the median and were mostly too high, most of all in the magnets Fe and FeSn, at 1.7 and 2.6 times the measured."}, "caution": "Some of these results are doubtful; see the notes after them.", "values": {"plasma_frequency_eV": null, "rms_fermi_velocity_1e5_m_per_s": null, "resistivity_times_mean_free_path_1e-16_ohm_m2": null}, "structure": {"cell": {"a": 4.212, "c": 17.708}, "sites": [["Ge", "2c", 0, 0, 0.3343], ["Sb", "2d", "1/3", "2/3", 0.1138], ["Te", "1a", 0, 0, 0], ["Te", "2d", "1/3", "2/3", 0.4136], ["Te", "2d", "1/3", "2/3", 0.7877]], "relaxed_in": "r²SCAN+rVV10", "starting_structure": "a calculated one from the Materials Project"}, "ground_state": {"method": "r²SCAN+rVV10", "program": "dft", "energy_above_hull_meV_per_atom": 29, "magnetic_order": "none"}, "notes_on_the_results": {"notes": ["BoltzTraP2 interpolated the bands from 1661 irreducible k-points. The sums over the Fermi surface are at 300 K, without spin–orbit coupling. The plasma frequency is Drude's, unscreened. All electrons are taken to have one mean free path λ, which isn't calculated. Correlations that make electrons heavier are left out. The figures below failed a check, so they are only a guide, and aren't given as values.", "The plasma frequency is 0.73 eV in the ab plane and 0.34 along c, with a root mean square of 0.62. The root-mean-square velocity is 2.94 × 10⁵ m/s.", "The resistivity times λ is 316 × 10⁻¹⁶ Ω m² in the ab plane and 1200 along c, with a harmonic mean of 420. A product of over 999 isn't given as a value, since it is only rough, and the k-mesh's noise can make it far too low.", "These figures aren't settled: between the two densest k-meshes that were used, the lowest, the middle and the highest plasma frequency differ by 0.04, 0.10 and 0.10 eV, and their root mean square by 13%.", "These figures fail our check of the slopes at some points, where the interpolated ones are about 8% too shallow.", "The remaining notes are on the crystal's structure and ground state.", "Another structure of this formula, one from the Materials Project in space group P-3m1 too but with its atoms arranged differently, lies 5 meV per atom below the crystal.", "The ground state's bands, in r²SCAN+rVV10, touch or overlap only slightly, and that functional can close a real gap.", "Spin–orbit coupling takes the ground state's density of states at the Fermi level from 0.06 to 0.03 per eV per atom."]}, "run_times": {"this_property": ["r²SCAN+rVV10 single point with band energies, 9 runs (9 atoms, 225 k-points): from 15 s (bands at 38 k-points) to 3.6 min (bands at 1,661 k-points) on 16 vCPUs, summing to 7.8 min.", "BoltzTraP2, band interpolation and Boltzmann transport, 5 runs (9 atoms, 4 bands): from 3 s (38 irreducible k-points) to 20 s (1,661 irreducible k-points) on 4 vCPUs (AMD EPYC), summing to 35 s.", "Together these used 2.1 vCPU-hours."]}}